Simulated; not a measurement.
{"formula": "In2Te2Se", "space_group": "Cc", "property": "phonon spectrum", "method": {"name": "harmonic phonons by finite displacements in r²SCAN+rVV10", "program": "The DFT code for the forces and phonopy 4.13 for the dynamical matrices, with our own scripts for the force constants, their interpolation and the sums", "known_error": "In our tests of r²SCAN on insulators without moments, the highest optical frequency at Γ, without any longitudinal shift, was typically 1.3% from the measured one (91 crystals) and the entropy at 298 K 1.2% (62), with nine in ten within about 6 and 4%, but one soft polar mode was 30% too low. Those tests had phonopy's usual interpolation, and not this one, which hasn't been tested against measurement. It's least sure for the softest sound waves, which it can make too stiff or too soft, and so for the displacements, above all in layers, chains or molecules."}, "notes": ["The force constants are from frozen waves at 6 distinct wavevectors, on a superlattice that is at least 14 Å across. One further wave was calculated apart, and the interpolation doesn't use it.", "The LO–TO splitting is from Born charges and ε∞ found by perturbation theory with r²SCAN.", "The optical frequencies at Γ are without the shift of the longitudinal modes.", "The sums over the modes are given whether or not the crystal survives to each temperature, and leave out anharmonicity and thermal expansion.", "An instability between the calculated wavevectors could be missed, as could a weak one to a uniform strain.", "The Debye temperature is that of a Debye spectrum with the same mean frequency, and can lie far from the usual one, which rests on the sound waves.", "Wavevectors q are in the reciprocal axes of the conventional cell. After ≡ comes the shortest equivalent one.", "The values leave out spin–orbit coupling.", "The remaining notes are on the crystal's structure and ground state.", "The gap in r²SCAN+rVV10 is typically 20 to 30% too narrow, by our tests.", "With spin–orbit coupling a gap in r²SCAN+rVV10 is usually too narrow, so it needn't be nearer the real one than the gap without."], "values": {"has_imaginary_modes": false, "highest_frequency_cm-1": 235, "optical_frequencies_at_gamma_cm-1": [32, 32, 41, 51, 54, 56, 62, 66, 74, 77, 83, 115, 132, 134, 137, 145, 149, 152, 156, 157, 158, 164, 166, 217, 219, 222, 223], "highest_longitudinal_frequency_at_gamma_cm-1": 235, "frequencies_at_zone_boundary_cm-1": {"q = (0, 0, 1/2)": [23, 23, 28, 28, 48, 48, 54, 54, 61, 61, 67, 67, 80, 80, 117, 117, 137, 137, 149, 149, 155, 155, 158, 158, 171, 171, 219, 219, 224, 224], "q = (1, 0, 0) ≡ (0, 1, 0)": [24, 28, 34, 39, 42, 46, 48, 55, 57, 59, 62, 66, 70, 75, 118, 133, 136, 140, 146, 148, 152, 157, 158, 164, 166, 170, 220, 222, 223, 227], "q = (1/2, 1/2, 0)": [24, 30, 40, 43, 47, 47, 52, 52, 57, 63, 64, 68, 72, 73, 116, 124, 132, 136, 146, 148, 152, 158, 161, 162, 165, 169, 218, 221, 225, 232], "q = (1/2, 1/2, 1/2)": [31, 35, 39, 40, 41, 45, 49, 53, 56, 57, 62, 65, 72, 78, 117, 125, 134, 140, 147, 149, 152, 154, 158, 164, 167, 172, 220, 224, 224, 227], "q = (1, 0, 1/2) ≡ (0, 1, 1/2)": [38, 38, 43, 43, 47, 47, 53, 53, 59, 59, 63, 63, 73, 73, 123, 123, 130, 130, 147, 147, 156, 156, 163, 163, 169, 169, 220, 220, 226, 226]}, "dispersion_cm-1": {"(ζ, 0, 0)": {"ζ = 0": [0, 0, 0, 32, 32, 41, 52, 54, 56, 62, 66, 74, 77, 83, 115, 132, 134, 137, 146, 149, 155, 157, 158, 161, 164, 166, 217, 221, 222, 236], "ζ = 1/2*": [25, 28, 38, 40, 46, 48, 51, 54, 57, 60, 65, 66, 72, 76, 118, 123, 134, 136, 146, 148, 154, 157, 161, 162, 166, 168, 219, 220, 225, 232], "ζ = 1": [24, 28, 34, 39, 42, 46, 48, 55, 57, 59, 62, 66, 70, 75, 118, 133, 136, 140, 146, 148, 152, 157, 158, 164, 166, 170, 220, 222, 223, 227]}, "(0, ζ, 0)": {"ζ = 0": [0, 0, 0, 32, 32, 42, 51, 54, 56, 62, 66, 75, 77, 84, 115, 133, 134, 137, 145, 149, 152, 156, 158, 162, 166, 173, 219, 222, 223, 225], "ζ = 1/2*": [14, 25, 30, 35, 43, 44, 46, 51, 56, 61, 64, 69, 75, 79, 117, 133, 134, 138, 146, 149, 152, 157, 158, 162, 167, 170, 219, 222, 223, 226], "ζ = 1": [24, 28, 34, 39, 42, 46, 48, 55, 57, 59, 62, 66, 70, 75, 118, 133, 136, 140, 146, 148, 152, 157, 158, 164, 166, 170, 220, 222, 223, 227]}, "(0, 0, ζ)": {"ζ = 0": [0, 0, 0, 32, 33, 41, 51, 54, 59, 66, 66, 74, 77, 83, 115, 132, 135, 137, 148, 149, 156, 157, 158, 163, 164, 172, 217, 219, 222, 226], "ζ = 1/4*": [14, 15, 30, 32, 36, 46, 51, 54, 58, 63, 66, 73, 77, 82, 115, 127, 136, 136, 148, 149, 155, 156, 158, 161, 167, 172, 218, 219, 223, 225], "ζ = 1/2": [23, 23, 28, 28, 48, 48, 54, 54, 61, 61, 67, 67, 80, 80, 117, 117, 137, 137, 149, 149, 155, 155, 158, 158, 171, 171, 219, 219, 224, 224]}}, "density_of_states": {"bin_width_cm-1": 20, "percent_of_modes": [1, 11, 20, 14, 1, 3, 10, 15, 11, 0, 3, 10]}, "mean_frequency_cm-1": 113, "mean_frequency_by_element_cm-1": {"In": 117, "Te": 104, "Se": 124}, "debye_temperature_of_the_mean_frequency_K": 217, "widest_gap_cm-1": 44, "branch_groups": [{"branches": 14, "range_cm-1": [0, 84], "kinetic_energy_percent": {"In": 40, "Te": 38, "Se": 22}}, {"branches": 12, "range_cm-1": [114, 173], "kinetic_energy_percent": {"Te": 55, "In": 39}}, {"branches": 4, "range_cm-1": [217, 235], "kinetic_energy_percent": {"Se": 54, "In": 44}}], "zero_point_energy_meV_per_atom": 21.0, "vibrational_free_energy_meV_per_atom": {"50 K": 19, "100 K": 11, "200 K": -19, "298 K": -60, "600 K": -232, "1000 K": -520}, "vibrational_entropy_J_per_K_mol_atoms": {"50 K": 9.6, "100 K": 20.8, "200 K": 35.8, "298 K": 45.3, "600 K": 62.5, "1000 K": 75.1}, "isochoric_heat_capacity_J_per_K_mol_atoms": {"50 K": 12.5, "100 K": 19.5, "200 K": 23.3, "298 K": 24.2, "600 K": 24.7, "1000 K": 24.9}, "isochoric_specific_heat_at_298_K_J_per_g_K": 0.214, "mean_on_site_force_constant_N_per_m": {"In": 122, "Te": 100, "Se": 101}, "rms_displacement_along_one_axis_at_298_K_Å": {"In": 0.135, "Te": 0.128, "Se": 0.157}, "rms_displacement_along_one_axis_at_0_K_Å": {"In": 0.045, "Te": 0.043, "Se": 0.053}, "rms_displacement_by_axis_at_298_K_Å": {"In": {"a": 0.132, "b": 0.137, "c": 0.134}, "Te": {"a": 0.125, "b": 0.129, "c": 0.127}, "Se": {"a": 0.144, "b": 0.148, "c": 0.181}}}, "structure": {"cell": {"a": 7.445, "b": 12.829, "c": 7.536, "beta": 109.44}, "sites": [["In", "4a", 0, 0.0895, 0], ["In", "4a", 0.046, 0.2575, 0.5094], ["Te", "4a", 0.1494, 0.2773, 0.9034], ["Te", "4a", 0.1939, 0.076, 0.3937], ["Se", "4a", 0.1397, 0.4185, 0.3629]], "relaxed_in": "r²SCAN+rVV10", "starting_structure": "a calculated one, made by putting other elements into a structure from the Materials Project or the Crystallography Open Database and relaxing it with the learned potential PET-OMat"}, "ground_state": {"method": "r²SCAN+rVV10", "program": "dft", "energy_above_hull_meV_per_atom": 11, "magnetic_order": "none"}, "notes_on_the_results": {"notes": ["For the interpolation, each force constant, apart from the dipoles' part, which is summed by Ewald's method, is shared among its pair's periodic images, with weights that fall as the seventh power of their distance, and the shares are then adjusted to meet Born and Huang's conditions of rotational invariance and zero stress. That leaves the modes at the superlattice's own wavevectors as they were calculated.", "Calculated apart, the lowest mode is 6 cm⁻¹ at q = (0, 1/4, 0), where the interpolation gives 7.", "The zone's boundary is listed only where a wave doubles the cell. The softest mode there has 42% of its kinetic energy on Te, 41% on In and 17% on Se.", "The dispersion's lines are in the reciprocal axes of the conventional cell, and run from Γ up to the wave that doubles the primitive cell. A point with * is interpolated, which is least sure for the lowest branches, and can make a real mode imaginary, or an imaginary one real. At ζ = 0 the longitudinal modes have their shift for that direction."]}, "run_times": {"this_property": ["r²SCAN+rVV10 single point (10 atoms, 96 k-points): 50 s on 4 vCPUs (AMD EPYC).", "r²SCAN+rVV10 single point, 153 runs: from 14 s (10 atoms, 96 k-points) to 4.7 min (80 atoms, 20 k-points) on 16 vCPUs (AMD EPYC), summing to 2.1 h.", "r²SCAN DFPT permittivity and Born charges with their ground state (10 atoms, 84 k-points, 288-point k-mesh for the density and further k-points of its own for the field's response): 2.4 min on 16 vCPUs (AMD EPYC).", "phonopy, phonon spectrum and thermal properties from given force constants (10 atoms): 3 s on 4 vCPUs (AMD EPYC).", "phonopy, phonon spectrum and thermal properties from given force constants (10 atoms): 13 s on 1 vCPU (Intel Xeon).", "phonopy, phonon density of states from given force constants (10 atoms): 4 s on 1 vCPU (Intel Xeon).", "phonopy, phonon dispersion from given force constants (10 atoms): 1 s on 1 vCPU (Intel Xeon).", "Together these used 34 vCPU-hours."]}}